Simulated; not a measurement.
{"formula": "CeRuSi3", "space_group": "I4mm", "property": "Mössbauer parameters", "of": {"nucleus": "99Ru"}, "method": {"name": "r²SCAN", "program": "dft", "known_error": "In our tests its isomer shifts missed 11 measured ones by 0.06 mm/s on average, of a range of 1.9."}, "notes": ["The parameters are for atoms at rest. Velocities are for the γ ray of 89.4 keV. The coupling is eQVzz, for the excited level's tabulated quadrupole moment Q of +231 mb (Stone, IAEA, INDC(NDS)-0833, 2021).", "The hyperfine field rests on the calculated magnetic order, leaves out its orbital and dipolar parts, which can be as large, and isn't given as a value. In our tests on two oxides, with parallel spins, it was 0.9 and 2.9 times the measured one.", "The isomer shift is against Ru metal, from the density at the nucleus by a straight line that is fitted to the measured shifts of 11 sites. Four of those are complex ions, which we calculated in salts of our own choice. We haven't compared this nucleus's calculated couplings with measured ones.", "Spin–orbit coupling is left out, which can move the gradients at and beside Ce. In our tests it moved some heavy elements' by next to nothing, and Bi's in Bi₂Se₃ by over half.", "The gradients are those of the magnetic state, whose order, uneven filling of the orbitals or slight distortion can give a site a gradient or an asymmetry that the structure's symmetry forbids.", "The remaining notes are on the crystal's structure and ground state.", "r²SCAN leaves the 4f electron of trivalent Ce at the Fermi level, which can make an insulator a metal. A partly filled 4f shell has several states in r²SCAN, and a calculation can end in one that is up to 0.1 eV per atom above the lowest.", "r²SCAN can give a metal moments that are too large, or that the real one lacks, and can choose the wrong order."], "caution": "The crystal's structure or ground state is in some doubt; see the notes after the results.", "values": {"sites": {"Ru": {"isomer_shift_mm_per_s": -0.13, "quadrupole_coupling_mm_per_s": -0.3, "Vzz_1e21_V_per_m2": -3.93, "asymmetry": 0.08, "Vzz_axis": "along c (towards a neighbouring Si)", "contact_hyperfine_field_T": null}}}, "structure": {"cell": {"a": 4.193, "c": 9.95}, "sites": [["Ce", "2a", 0, 0, 0], ["Ru", "2a", 0, 0, 0.34], ["Si", "2a", 0, 0, 0.5752], ["Si", "4b", 0, 0.5, 0.2328]], "relaxed_in": "r²SCAN", "starting_structure": "a calculated one from the Materials Project"}, "ground_state": {"method": "r²SCAN", "program": "dft", "energy_above_hull_meV_per_atom": 0, "magnetic_order": "antiferromagnetic", "kind_of_order_is_decided_in_this_method": false}, "notes_on_the_results": {"notes": ["At Ru the calculation gives a contact hyperfine field of size 0.4 T.", "By Löwdin's projections, Ru's d orbitals hold 7.59 electrons, and dxy + dx²−y² − (dxz + dyz)/2 − dz² is −0.02, with z along the axis of Vzz. These counts move charge from anions to cations, so they compare only between sites with like neighbours, and to about 0.03 electron. A positive imbalance makes Vzz more positive, but uneven p orbitals, which aren't counted, often outweigh it.", "The remaining notes are on the crystal's structure and ground state.", "The magnetic order is undecided, since the lowest states are too close to rank with confidence."]}, "run_times": {"this_property": ["r²SCAN single point with electric field gradients, 2 runs (20 atoms, spin-polarised): 3.9 min (288 k-points) and 9.0 min (576 k-points) on 16 vCPUs (AMD EPYC).", "r²SCAN single point (20 atoms, 288 k-points, spin-polarised): 5.2 min on 16 vCPUs (AMD EPYC).", "Together these used 4.8 vCPU-hours."]}}